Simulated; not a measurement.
{"formula": "CuZnV2O7", "space_group": "C2", "property": "dielectric response", "method": {"name": "r²SCAN finite displacements for the vibrations and the Born charges, by forces and Berry phases, and HSE06 perturbation theory for the electronic permittivity, at 0 K, in its magnetic order", "program": "dft", "known_error": "In our tests of this method on magnetic insulators in which HSE06 gave a value, most of them with a U, the electronic permittivity was typically 5% from the measured one (12 crystals, whose mean errors reached 10%), and the static one typically 7% (15, many measured at room temperature, whose mean errors reached 21%)."}, "notes": ["Perturbation theory here doesn't take r²SCAN with spin, so the electronic permittivity is HSE06's, on the same structure.", "The indices and the reflectance, at normal incidence, hold well below the gap and above the vibrations, and the polarisability is by Clausius and Mossotti's relation. A single permittivity is a mean over directions, and the single index and the reflectance follow from the mean electronic permittivity. The principal indices are listed lowest first, and the birefringence is their spread.", "Tensors have x along a and y in the plane of a and b, and a Born tensor is that of the atom at its site's listed position, with a row for each direction of the field. An element's sites are numbered in the structure's order.", "The listed frequencies are harmonic, at Γ and transverse, with each degenerate set given once. Stability away from Γ wasn't calculated.", "The static permittivity is for a cell that keeps its shape, so it leaves out any part from a piezoelectric strain.", "The remaining notes are on the crystal's structure and ground state.", "r²SCAN can choose the wrong magnetic order, or give one to a crystal that really has none."], "caution": "Some of these results are doubtful; see the notes after them.", "values": {"static_permittivity": 8.72, "electronic_permittivity": 3.96, "ionic_permittivity": 4.76, "refractive_index": 1.99, "principal_refractive_indices": [1.925, 1.99, 2.052], "birefringence": 0.127, "reflectance_below_the_gap": 0.11, "electronic_polarisability_Å3_per_formula_unit": 17.2, "static_permittivity_tensor": [[9.0, 0, 0.73], [0, 7.65, 0], [0.73, 0, 9.52]], "electronic_permittivity_tensor": [[3.76, 0, -0.15], [0, 3.96, 0], [-0.15, 0, 4.16]], "born_charges_e": [{"site": "Cu", "mean": 2.29, "tensor": [[1.73, 0.05, -0.32], [-0.03, 2.5, 0.05], [-0.23, -0.13, 2.64]]}, {"site": "Zn", "mean": 2.62, "tensor": [[2.19, 0.04, -0.11], [0.33, 2.84, -0.02], [-0.29, 0.07, 2.82]]}, {"site": "V1", "mean": 4.32, "tensor": [[4.72, 0.28, -0.06], [-0.95, 3.8, 0.14], [0.09, -0.12, 4.43]]}, {"site": "V2", "mean": 4.41, "tensor": [[4.75, -0.1, 0.02], [0.39, 4.03, 0.35], [0.12, 0.37, 4.46]]}, {"site": "O1", "mean": -2.13, "tensor": [[-4.97, 0, -1.01], [0, -0.71, 0], [-1.12, 0, -0.72]]}, {"site": "O2", "mean": -2.27, "tensor": [[-5.47, 0, -1.32], [0, -0.6, 0], [-1.19, 0, -0.73]]}, {"site": "O3", "mean": -2.09, "tensor": [[-1.68, 0.65, -0.72], [0.83, -2.52, 1.37], [-0.74, 1.67, -2.07]]}, {"site": "O4", "mean": -1.94, "tensor": [[-1.63, -0.79, -1.0], [-0.97, -2.07, -1.32], [-0.78, -1.36, -2.13]]}, {"site": "O5", "mean": -2.07, "tensor": [[-1.52, 0.07, 1.43], [-0.26, -1.24, 0.17], [1.22, -0.23, -3.45]]}, {"site": "O6", "mean": -2.06, "tensor": [[-1.66, -0.02, 1.41], [-0.14, -1.22, 0.59], [1.28, 0.4, -3.3]]}, {"site": "O7", "mean": -1.61, "tensor": [[-0.83, 0.14, 0.17], [0.33, -2.58, -1.07], [0.25, -1.17, -1.42]]}, {"site": "O8", "mean": -1.67, "tensor": [[-0.86, -0.43, 0.34], [-0.48, -2.89, 1.17], [0.25, 1.21, -1.26]]}], "infrared_active_frequencies_cm-1": [69, 79, 81, 91, 96, 97, 98, 110, 127, 131, 142, 145, 158, 164, 167, 180, 203, 208, 208, 221, 230, 246, 249, 258, 262, 273, 274, 284, 305, 309, 320, 322, 338, 352, 356, 357, 364, 370, 377, 381, 385, 397, 414, 437, 461, 481, 496, 527, 577, 675, 719, 731, 763, 788, 837, 839, 857, 869, 907, 924, 938, 947, 974], "permittivity_that_each_adds": [0.0, 0.0, 0.05, 0.01, 0.3, 0.04, 0.11, 0.05, 0.13, 0.0, 0.1, 0.21, 0.0, 0.17, 0.26, 0.06, 0.02, 0.15, 0.13, 0.0, 0.0, 0.07, 0.01, 0.06, 0.01, 0.04, 0.03, 0.21, 0.02, 0.05, 0.01, 0.07, 0.03, 0.12, 0.02, 0.01, 0.02, 0.0, 0.0, 0.08, 0.0, 0.01, 0.04, 0.02, 0.01, 0.0, 0.07, 0.0, 0.01, 0.76, 0.12, 0.06, 0.55, 0.12, 0.01, 0.05, 0.07, 0.03, 0.0, 0.06, 0.07, 0.05, 0.0], "other_optical_frequencies_cm-1": [], "highest_polar_longitudinal_frequency_cm-1": 1011}, "structure": {"cell": {"a": 7.597, "b": 8.092, "c": 10.089, "beta": 110.5}, "sites": [["Cu", "4c", 0.197, 0, 0.2369], ["Zn", "4c", 0.1636, 0.8539, 0.7289], ["V", "4c", 0.2254, 0.6544, 0.036], ["V", "4c", 0.2387, 0.1866, 0.5435], ["O", "2a", 0, 0.564, 0], ["O", "2b", 0, 0.2428, 0.5], ["O", "4c", 0.1209, 0.8399, 0.3532], ["O", "4c", 0.1133, 0.0309, 0.8508], ["O", "4c", 0.2376, 0.1809, 0.1246], ["O", "4c", 0.2146, 0.6602, 0.6097], ["O", "4c", 0.2239, 0.511, 0.367], ["O", "4c", 0.2717, 0.3368, 0.8885]], "relaxed_in": "r²SCAN", "starting_structure": "a calculated one from the Materials Project"}, "ground_state": {"method": "r²SCAN", "program": "dft", "energy_above_hull_meV_per_atom": 3, "magnetic_order": "ferromagnetic"}, "notes_on_the_results": {"notes": ["Of the 4.76 that the ions add to the mean permittivity, 0.76 comes from the vibration at 675 cm⁻¹ (kinetic energy 75% O and 25% V) and 0.55 from that at 763 cm⁻¹ (67% O and 33% V). The lowest vibration that adds 0.1 or more is at 96 cm⁻¹ (54% O and 37% Cu), and adds 0.30. The polar vibrations' mean frequency, weighted by what each adds and taken over inverse squares, is 203 cm⁻¹. That leaves out those under 96 cm⁻¹, which together add only 0.06.", "The lowest optical vibration's kinetic energy is 72% O and 20% V, and the highest one's 78% O and 21% V.", "Where the gap without exact exchange is narrow or closed, as it is here, HSE06's electronic permittivity can be far off.", "For comparison, the crystal was relaxed again and calculated wholly in PBEsol, with a U of 7 eV on Cu and 2.4 eV on V. Its volume there is 1.2% larger. Its gap on the k-mesh is then 1.59 eV. That gives a mean electronic permittivity of 4.66 and a static one of 9.79, with the lowest vibration at 64 cm⁻¹. That relaxation, and any run in PBEsol with phonons or Berry phases, count in this record's times, but not in its values.", "The remaining notes are on the crystal's structure and ground state.", "Without a U, the gap in r²SCAN of a compound with moments on an open d shell can be several times too narrow."]}, "run_times": {"this_property": ["r²SCAN finite-difference Γ-point phonons with their ground state (22 atoms, 75 k-points, spin-polarised): 29 min on 16 vCPUs (Intel Xeon).", "r²SCAN single point with Berry-phase polarisation, 69 runs (22 atoms, 196 k-points, spin-polarised): 39 s to 2.8 min each on 16 vCPUs, summing to 1.9 h.", "HSE06 single point (22 atoms, 32 k-points, spin-polarised): 2.6 min on 16 vCPUs (Intel Xeon).", "HSE06 DFPT permittivity and Born charges with their ground state (22 atoms, 32 k-points, further k-points of its own for the field's response, spin-polarised): 9.8 min on 32 vCPUs (Intel Xeon).", "PBEsol+U single point, 4 runs (22 atoms, spin-polarised): from 15 s (24 k-points, light settings) to 33 s (30 k-points) on 4 vCPUs (Intel Xeon), summing to 94 s.", "PBEsol+U single point (22 atoms, 144 k-points, spin-polarised): 31 s on 16 vCPUs (Intel Xeon).", "PBEsol+U search for the lowest filling of the orbitals, 2 runs (22 atoms, 9 k-points, spin-polarised, light settings): 18 to 46 s each on 4 vCPUs (Intel Xeon).", "PBEsol+U relaxation (22 atoms, 30 k-points, spin-polarised, 7 steps): 34 s on 16 vCPUs (Intel Xeon).", "PBEsol+U single point with band energies, 3 runs (22 atoms, 144 k-points, spin-polarised): from 31 s (bands at 10 k-points) to 53 s (bands at 94 k-points) on 16 vCPUs (Intel Xeon), summing to 2.0 min.", "PBEsol+U DFPT Γ-point phonons, permittivity and Born charges with their ground state (22 atoms, 48 k-points, further k-points of its own for the field's response, spin-polarised): 3.6 min on 16 vCPUs (Intel Xeon).", "Together these used 46 vCPU-hours."]}}